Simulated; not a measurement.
{"formula": "SrCo4Al8", "space_group": "I4/mmm", "property": "relaxed structure and formation energy", "method": {"name": "r²SCAN", "program": "dft", "known_error": "On magnetic metals in our tests, it missed measured formation enthalpies by 0.08 eV per atom and volumes by 2% on average. Its competing phases and elements may have used any of our builds. Put on one zero, their energies agreed within 0.13 meV per atom in nine of ten, but about one magnetic run in fifty ended in another state."}, "notes": ["A learned potential took the relaxation's first steps, and DFT finished it. No distortion of lower symmetry was looked for, except any that an order of spins or orbitals brings, so the crystal may be unstable against one.", "The hull is built from a list of measured and predicted phases of these elements, in the same method. Most of those were relaxed by a learned potential and then loosely by DFT, which in a few left the potential's cell as it was.", "In our tests the cohesive energies of 22 transition metals missed by 0.4 eV per atom on average, and a compound carries its elements' errors in proportion.", "The states at the Fermi level are averaged over about 0.1 eV.", "A label such as Al1 counts that element's sites, in the structure's order.", "Our list of phases has no other structure of this formula, so none was compared.", "r²SCAN puts the magnetic metals Cr, Fe and Co too low in energy beside many of their compounds, so one that has been made can seem unstable, most of all where that element is among its competing phases. In our tests, the formation energies of CoSb, Co₂P, Zr₂Co, HfCo₂, FeGe, FeSi and Cr₃Si lay about 0.1 to 0.2 eV per atom above measured ones, but those of Pt's alloys with Cr or Fe (CrPt₃, FePt, FePt₃ and Fe₃Pt) lay about as far below.", "r²SCAN can give a metal moments that are too large, or that the real one lacks, and can choose the wrong order."], "caution": "Some of these results are doubtful; see the notes after them.", "structure": {"cell": {"a": 8.763, "c": 4.972}, "sites": [["Sr", "2a", 0, 0, 0], ["Co", "8f", 0.25, 0.25, 0.25], ["Al", "8i", 0.3469, 0, 0], ["Al", "8j", 0.2749, 0.5, 0]], "relaxed_in": "r²SCAN", "before_relaxation": {"source": "a guess, made by putting other elements into a known structure and scaling its cell", "space_group": "I4/mmm", "cell": {"a": 8.697, "c": 5.06}, "sites": [["Sr", "2a", 0, 0, 0], ["Co", "8f", 0.25, 0.25, 0.25], ["Al", "8i", 0.3379, 0, 0], ["Al", "8j", 0.2716, 0.5, 0]]}}, "values": {"formation_energy_eV_per_atom": -0.329, "energy_above_hull_meV_per_atom": 125, "cohesive_energy_eV_per_atom": 4.13, "band_gap_eV": 0.0, "states_at_fermi_level_per_eV_per_atom": 0.43, "unenhanced_sommerfeld_coefficient_mJ_per_K2_per_mol_of_atoms": 1.0, "density_g_per_cm3": 4.69, "volume_Å3_per_atom": 14.69, "magnetic_order": "ferromagnetic", "kind_of_order_is_decided_in_this_method": false, "net_moment_μB_per_formula_unit": 4.38, "dimensions_of_bonding": 3, "is_polar": false, "nearest_neighbours_Å": {"Co–Co": 2.49, "Co–Al": 2.53, "Sr–Al": 3.04}, "neighbours": {"Sr": "12 Al (4 at 3.04 and 8 at 3.17 Å) and 8 Co at 3.34 Å", "Co": "2 Co at 2.49 Å, 8 Al (4 at 2.53 and 4 at 2.66 Å) and 2 Sr at 3.34 Å [icosahedron]", "Al1": "4 Co at 2.66 Å, 9 Al (5 at 2.68 to 2.76 and 4 at 3.13 Å) and 1 Sr at 3.04 Å", "Al2": "4 Co at 2.53 Å, 6 Al (2 at 2.71, 2 at 2.76 and 2 at 2.79 Å) and 2 Sr at 3.17 Å [distorted icosahedron]"}, "lowest_mixture_of_other_formulas": [{"formula": "CoAl", "space_group": "Pm-3m", "share_of_atoms": 0.473, "formation_energy_eV_per_atom": -0.537, "structure_is_from": "the Materials Project"}, {"formula": "SrCo2Al9", "space_group": "P6/mmm", "share_of_atoms": 0.426, "formation_energy_eV_per_atom": -0.399, "structure_is_from": "the Materials Project"}, {"formula": "Sr7Al10", "space_group": "R-3m", "share_of_atoms": 0.101, "formation_energy_eV_per_atom": -0.29, "structure_is_by_analogy": true}], "energy_above_that_mixture_meV_per_atom": 125}, "notes_on_the_results": {"notes": ["The formation energy is relative to fcc Sr (ferromagnetic in r²SCAN, unlike the real metal; the moments lower that metal by about 8 meV per Sr atom), ferromagnetic fcc Co (lower in r²SCAN than its usual form) and fcc Al.", "The magnetic order is undecided, since the lowest states are too close to rank with confidence."]}, "run_times": {"relaxation_and_ground_state": ["The learned potential PET-OMat, first guess at the structure, which DFT may not use (13 atoms): 11 s on 4 vCPUs (AMD EPYC).", "r²SCAN single point, 6 runs (13 atoms): from 10 s to 20 s (both of those: 160 k-points, spin-polarised, light settings) on 4 vCPUs (AMD EPYC), summing to 86 s.", "r²SCAN single point, 12 runs (spin-polarised): from 10 s (26 atoms, 80 k-points, light settings) to 43 s (26 atoms, 240 k-points) on 16 vCPUs (AMD EPYC), summing to 4.1 min.", "r²SCAN relaxation, 4 runs: from 9 s (13 atoms, 180 k-points, 6 steps) to 59 s (26 atoms, 120 k-points, spin-polarised, 7 steps) on 16 vCPUs (AMD EPYC), summing to 1.8 min.", "r²SCAN single point with band energies (13 atoms, 500 k-points, bands at 140 k-points, spin-polarised): 19 s on 16 vCPUs (AMD EPYC).", "Together these used 1.8 vCPU-hours."]}}